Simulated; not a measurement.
{"formula": "CuTaPS5", "space_group": "P-1", "property": "one free layer's structure and bands, and the energy to peel it off the crystal", "method": {"name": "r²SCAN+rVV10, with HSE06 for the gap that is marked so", "program": "dft", "known_error": "In our tests its exfoliation energies lay within the wide scatter of measurements for three crystals and 35% under the one measurement for a fourth, the gaps of 11 monolayers were on average a fifth narrower than tunnelling spectra give on a substrate (which itself narrows them), and the ionisation energies of three dichalcogenides were within 0.15 eV of the usual values on a substrate, so that with the narrow gaps their affinities came out 0.4 to 0.6 eV too large, while wide-gap BN's ionisation energy was 1.5 eV too small. Those tests were all without HSE06."}, "notes": ["The layer's other figures leave out spin–orbit coupling.", "The shortest contact between the crystal's layers is S–S.", "The layer was relaxed with about 14 Å of vacuum between its images, keeping its symmetry, and wasn't tested for distortions or unstable vibrations. Its cell is converged to about 0.3% by its stress, with any steps made between relaxations in fixed cells.", "The space group and the ground state are the bulk crystal's, as are the sizes of the errors in the later notes, though their warnings about the method hold for the layer too.", "The remaining notes are on the crystal's structure and ground state.", "r²SCAN+rVV10 puts Cu's and Ag's filled d levels too high, so such a compound's gap is typically 0.6 to 1.1 eV too narrow, and can close."], "caution": "Some of these results are doubtful; see the notes after them.", "structure": {"free_layer": {"layer_group_in_its_standard_setting": "p2/m11", "cell": {"a": 6.918, "b": 14.83, "gamma": 90.0}, "columns": ["element", "x", "y", "height_Å"], "atoms": [["Cu", 0.5, 0.3756, -1.53], ["Cu", 0.0, 0.1491, -1.064], ["Cu", 0.0, 0.8509, 1.064], ["Cu", 0.5, 0.6243, 1.53], ["Ta", 0.2016, 0.0, 0.0], ["Ta", 0.2971, 0.5, 0.0], ["Ta", 0.7029, 0.5, 0.0], ["Ta", 0.7984, 0.0, 0.0], ["P", 0.0, 0.375, -1.821], ["P", 0.5, 0.1569, -0.98], ["P", 0.5, 0.8431, 0.98], ["P", 0.0, 0.625, 1.821], ["S", 0.0, 0.2558, -2.696], ["S", 0.5, 0.2407, -2.5], ["S", 0.2366, 0.4567, -2.372], ["S", 0.7634, 0.4567, -2.372], ["S", 0.0, 0.0054, -1.943], ["S", 0.5, 0.0271, -1.667], ["S", 0.5, 0.6203, -0.751], ["S", 0.2645, 0.8361, -0.35], ["S", 0.7355, 0.8361, -0.35], ["S", 0.0, 0.6166, -0.231], ["S", 0.0, 0.3834, 0.231], ["S", 0.2645, 0.1639, 0.35], ["S", 0.7355, 0.1639, 0.35], ["S", 0.5, 0.3797, 0.751], ["S", 0.5, 0.9729, 1.667], ["S", 0.0, 0.9946, 1.943], ["S", 0.2366, 0.5433, 2.372], ["S", 0.7634, 0.5433, 2.372], ["S", 0.5, 0.7593, 2.5], ["S", 0.0, 0.7442, 2.696]], "relaxed_in": "r²SCAN+rVV10"}, "bulk_crystal": {"cell": {"a": 6.925, "b": 6.934, "c": 14.774, "alpha": 77.99, "beta": 89.87, "gamma": 76.86}, "sites": [["Cu", "2i", 0.038, 0.3345, 0.3678], ["Cu", "2i", 0.4472, 0.7364, 0.8531], ["Ta", "2i", 0.2022, 0.5003, 0.4999], ["Ta", "2i", 0.2971, 0.5014, 0.9998], ["P", "2i", 0.0627, 0.223, 0.1515], ["P", "2i", 0.4648, 0.6536, 0.6417], ["S", "2i", 0.0081, 0.4656, 0.8864], ["S", "2i", 0.0671, 0.2069, 0.5253], ["S", "2i", 0.0918, 0.0884, 0.2839], ["S", "2i", 0.1541, 0.8619, 0.9219], ["S", "2i", 0.2547, 0.5475, 0.3305], ["S", "2i", 0.2753, 0.4517, 0.6696], ["S", "2i", 0.3183, 0.1413, 0.0767], ["S", "2i", 0.4146, 0.8847, 0.7035], ["S", "2i", 0.4419, 0.7535, 0.5009], ["S", "2i", 0.4752, 0.6095, 0.111]], "relaxed_in": "r²SCAN+rVV10", "starting_structure": "a guess, made by putting other elements into another crystal's structure, and relaxing or resizing it with learned potentials"}}, "values": {"exfoliation_energy_meV_per_Å2": 15.6, "exfoliation_energy_meV_per_atom": 50, "layer_band_gap_eV": 0.77, "layer_gap_is_direct": true, "layer_valence_top_at": "Γ", "layer_conduction_bottom_at": "Γ", "layer_band_gap_hse06_eV": 1.42, "layer_band_gap_with_spin_orbit_eV": 0.76, "layer_ionisation_energy_eV": 5.36, "layer_electron_affinity_eV": 4.59, "layer_magnetic_order": "none", "layer_thickness_between_outermost_nuclei_Å": 5.39, "layer_strain_when_freed_percent": {"least": -0.1, "greatest": 0.4}, "layer_spacing_in_the_crystal_Å": 6.6, "shortest_contact_between_layers_Å": 3.43}, "ground_state": {"method": "r²SCAN+rVV10", "program": "dft", "energy_above_hull_meV_per_atom": 13, "magnetic_order": "none"}, "notes_on_the_results": {"notes": ["Where the edges lie is less sure than the gap, since other valleys may come close.", "In HSE06, by the DFT code, at the same positions and without spin–orbit coupling, the layer's gap is 1.42 eV, direct or nearly so. The crystal's gap in HSE06 is 1.06 eV.", "In the DFT code's r²SCAN+rVV10, the layer's gap is 0.76 eV with spin–orbit coupling and 0.77 eV without."]}, "run_times": {"this_property": ["r²SCAN+rVV10 single point, 16 runs (32 atoms): from 16 s (6 k-points, cell with vacuum) to 50 s (90 k-points) on 16 vCPUs (AMD EPYC), summing to 9.1 min.", "r²SCAN+rVV10 relaxation in a fixed cell, 5 runs (32 atoms, 15 k-points, cell with vacuum): from 36 s (5 steps) to 47 s (6 steps) on 16 vCPUs (AMD EPYC), summing to 3.6 min.", "r²SCAN+rVV10 single point with band energies, 4 runs (32 atoms, 15 k-points, cell with vacuum): from 42 s (bands at 20 k-points) to 1.7 min (bands at 44 k-points) on 16 vCPUs (AMD EPYC), summing to 4.2 min.", "HSE06 single point with band energies, 2 runs (32 atoms): 47 s (18 k-points, bands at 3 k-points) and 61 s (4 k-points, bands at 2 k-points, cell with vacuum) on 32 vCPUs (AMD EPYC).", "r²SCAN+rVV10+SOC single point with band energies (32 atoms, 6 k-points, bands at 13 k-points, cell with vacuum): 69 s on 16 vCPUs (AMD EPYC).", "Together these used 5.8 vCPU-hours."]}}